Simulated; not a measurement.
{"formula": "CuZnCoF6", "space_group": "C2/c", "property": "lattice thermal conductivity", "of": {"temperature_K": 600}, "method": {"name": "the phonons' Boltzmann equation with three-phonon, four-phonon and isotope scattering but none by spins, and wave-like tunnelling between branches, on forces from r²SCAN+U", "program": "The DFT code, phono3py 4.13 and FourPhonon 1.3, with our own scripts for the force constants", "known_error": "In our tests near 300 K, some in PBEsol, crystals that were too anharmonic for this method or had imaginary modes came out at 0.3 to 4 times the measured value."}, "notes": ["The crystal is taken as perfectly ordered, and any mixing of its elements on one kind of site, as in a solid solution, would usually lower the conductivity, and greatly if their masses differ widely.", "The forces are those of the antiferromagnetic state that was calculated, at 0 K. Heat that the spins carry is left out, and so is their scattering of phonons. That scattering would lower the lattice's part, above all where the spins are disordered. In our test at 300 K, MnF₂, MnO and MnTe, and NiO and Fe₂O₃ with a U, came out at 0.7 to 1.4 times their measured conductivities, but Cr₂O₃ at 3.4 times.", "An element's sites are numbered in the order in which the structure lists them.", "Wavevectors q are in the reciprocal axes of the conventional cell.", "The remaining notes are on the crystal's structure and ground state.", "r²SCAN+U can choose the wrong magnetic order, or give one to a crystal that really has none."], "caution": "Some of these results are doubtful; see the notes after them.", "structure": {"cell": {"a": 5.088, "b": 9.118, "c": 8.843, "beta": 91.4}, "sites": [["Cu", "4a", 0, 0, 0], ["Zn", "4e", 0, 0.3217, 0.25], ["Co", "4e", 0, 0.653, 0.25], ["F", "8f", 0.1622, 0.1492, 0.3767], ["F", "8f", 0.1791, 0.4908, 0.3724], ["F", "8f", 0.1809, 0.1849, 0.8648]], "relaxed_in": "r²SCAN+U (U = 2.3 eV on Co)", "starting_structure": "a calculated one from the Alexandria database"}, "values": {"conductivity_W_per_m_K": null}, "ground_state": {"method": "r²SCAN+U", "program": "dft", "energy_above_hull_meV_per_atom": 49, "magnetic_order": "antiferromagnetic", "kind_of_order_is_decided_in_this_method": false}, "notes_on_the_results": {"notes": ["The conductivity isn't settled, since at 600 K the calculated widths of its phonons are on average 8.3% of their frequencies, and we trust this perturbation theory only up to 8%. The fitted force constants give no imaginary phonon.", "The solution itself came to 1.96 W/(m K), as a mean over directions. That and the figures below may be far off, and count as no values. In our tests, crystals that were too anharmonic mostly came out at 0.4 to 0.9 times their measured conductivities, but CuI at 4 times. The force constants were fitted to the forces in 40 randomly displaced supercells, with Born charges found by perturbation theory with PBEsol+U, on the crystal as relaxed in that, with a U of 3.32 eV on Co and 7 eV on Cu.", "By direction, the solution came to 2.36 W/(m K) along a, 1.80 along b and 1.69 along c.", "The heat capacity is 3.49 MJ/(m³ K). In displacements as large as classical thermal motion's, the cubic forces are 30% of the harmonic ones. The strongest bonds set that figure, which says little of a loosely held atom. Over all the modes, most of which carry little heat, the phonons' widths are on average 8.3% of their frequencies. Four-phonon collisions make 14% of the scattering of those that carry the heat.", "Half of the heat is carried by phonons below 63 cm⁻¹, and nine tenths below 198, in a spectrum that reaches 518. Half is carried by free paths of over 5.5 nm, in modes that hold 1.1% of the heat capacity. Half is carried by phonons that are faster than 2.3 km/s, and half by those that live longer than 2.0 ps. These medians follow whichever modes still carry the heat, so more scattering can raise them.", "By frequency, in steps of 50 cm⁻¹ from zero, the shares of the heat are 37, 34, 14, 6, 3 and 2%, with 5% above 300. By branch, counted from the lowest at each wavevector, the first 6 carry 29, 19, 17, 3, 1 and 3%, and the other 48 together 28%.", "These are the 8 modes with the largest shares of the heat on this mesh of 350 wavevectors, each with its number of equivalent wavevectors, its frequency, speed and lifetime, and their joint share: branch 1 at q = (0, 1/5, 1/5), ×4, 22 cm⁻¹, 2.1 km/s, 20 ps, 2.6%; branch 3 at q = (0, 0, 1/5), ×2, 33 cm⁻¹, 4.3 km/s, 7.8 ps, 2.4%; branch 3 at q = (1/7, 0, 0), ×2, 52 cm⁻¹, 5.4 km/s, 3.4 ps, 2.2%; branch 3 at q = (0, 1/5, 0), ×2, 37 cm⁻¹, 5.0 km/s, 4.7 ps, 1.9%; branch 1 at q = (0, 0, 1/5), ×2, 22 cm⁻¹, 3.1 km/s, 11 ps, 1.8%; branch 3 at q = (1/7, 1/5, 0), ×4, 64 cm⁻¹, 5.1 km/s, 2.0 ps, 1.8%; branch 1 at q = (1/7, 1/5, 0), ×4, 30 cm⁻¹, 2.6 km/s, 7.4 ps, 1.6%; branch 1 at q = (0, 1/5, 0), ×2, 20 cm⁻¹, 2.7 km/s, 14 ps, 1.6%. The modes nearest Γ also stand for the longer waves that the mesh misses, so their shares, and those of the lowest frequencies, depend on the mesh.", "It would be 10% higher without four-phonon scattering, the same with one isotope of each element, and the same by relaxation times. Tunnelling between modes gives 40% of it, or 0.77 W/(m K), which is left out of the shares of the heat above. Our own correction for the longest sound waves, which phono3py's mesh samples poorly, gives 8% of the conductivity. In grains of 100 nm, whose walls scatter every phonon, it is 1.84 W/(m K), or 94% as much. That includes 0.77 W/(m K) of tunnelling, which was calculated again with the walls' scattering added to the modes' widths. Of the heat in those grains, tunnelling aside, half is carried below 66 cm⁻¹ and nine tenths below 208, and the lowest three branches carry 62%. With tunnelling, the conductivity within such a grain is 2.22 W/(m K) along a, 1.69 along b and 1.59 along c. Tunnelling isn't calculated again for the mean values without four-phonon scattering and with one isotope of each element, but is held at 0.77 W/(m K).", "By the fitted force constants, the lowest optical mode at Γ is 81 cm⁻¹, moving the atoms mostly along c, with 51% of its kinetic energy on Zn, 36% on Co and 13% on F; and the lowest mode of the waves that double the cell, at q = (0, 0, 1/2), is 51 cm⁻¹, with 39% of its kinetic energy on F (14% on F1 and 13% on F2), 25% on Zn, 20% on Co and 16% on Cu. A mode can be low because its atoms are heavy, so these shares needn't show which atom is held most loosely.", "At 600 K its phonons are strongly damped. Heat then also shifts their frequencies, which is left out, and can change the value by a third or more.", "A separate calculation of its harmonic spectrum, by frozen waves, found no imaginary mode at its own wavevectors.", "The remaining notes are on the crystal's structure and ground state.", "The crystal's relaxation began in space group P-31c with 18 atoms in the primitive cell, and didn't keep that symmetry.", "The magnetic order is undecided, since the lowest states are too close to rank with confidence.", "The crystal has moments on Cu, which has no U, and in our tests on such compounds the gap in r²SCAN+U was typically a third of HSE06's."]}, "run_times": {"this_property": ["Drawing of randomly displaced supercells: 2 s on 4 vCPUs (AMD EPYC).", "r²SCAN+U single point, 44 runs (spin-polarised): from 71 s (144 atoms, 4 k-points) to 7.3 min (180 atoms, 9 k-points) on 16 vCPUs (AMD EPYC), summing to 1.8 h.", "PBEsol+U single point, 2 runs (36 atoms, 24 k-points, spin-polarised): 27 to 32 s each on 4 vCPUs (AMD EPYC).", "PBEsol+U single point (36 atoms, 90 k-points, spin-polarised): 34 s on 16 vCPUs (AMD EPYC).", "PBEsol+U search for the lowest filling of the orbitals (36 atoms, 12 k-points, spin-polarised, light settings): 59 s on 16 vCPUs (AMD EPYC).", "PBEsol+U relaxation (36 atoms, 24 k-points, spin-polarised, 5 steps): 20 s on 16 vCPUs (AMD EPYC).", "PBEsol+U single point with band energies, 2 runs (36 atoms, 90 k-points, spin-polarised): 23 s (bands at 5 k-points) and 75 s (bands at 47 k-points) on 16 vCPUs (AMD EPYC).", "PBEsol+U DFPT permittivity and Born charges with their ground state (36 atoms, 45 k-points, further k-points of its own for the field's response, spin-polarised): 6.5 min on 16 vCPUs (AMD EPYC).", "phono3py and FourPhonon, phonon Boltzmann transport with three-phonon scattering and randomly sampled four-phonon processes, after a fit of force constants to given forces (18 atoms, 350 three-phonon q-points): 7.6 min on 16 vCPUs (AMD EPYC).", "Together these used 33 vCPU-hours."]}}